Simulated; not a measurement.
{"property": "XPS core-level shifts at a defect", "host": "monoclinic ZrO₂", "formula": "ZrO2", "space_group": "P2_1/c", "defect": "Ti on a site of Zr next to an interstitial O", "symbol": "Ti_Zr–O_i(+2)", "charge": 2, "series": ["Core-level shifts of Ti in monoclinic ZrO₂", "Core-level shifts of the host's atoms around a guest on a site of Zr next to an interstitial O in monoclinic ZrO₂"], "method": "Every value is calculated by DFT, and not measured, in the plane-wave PAW program VASP 6.6.1. The cell has 144 sites, on a lattice from r²SCAN in our DFT code, with one mean-value k-point, a cutoff of 410 eV and the PAW files O, Ti_sv and Zr_sv. The start is the lowest state of this charge in an earlier search of many sites, shapes and spins, in r²SCAN and HSE06. Its relaxation is in the meta-GGA r²SCAN, as a closed shell. That state's bonds, charges and core levels are used to choose at most three atoms, within 5.5 Å of the defect. On that structure, r²SCAN, the screened hybrid HSE06 and the GGA PBEsol give each one's binding energy as the difference of two total energies (ΔSCF), without and with a whole core hole. Its electron leaves the cell, the valence electrons relax, and the atoms and the other core electrons are held. The hole has no spin, and there is no spin–orbit coupling. Such an energy holds a constant of the PAW file, so only its shift is given, from a reference in the same supercell. Our own code aligns each cell with the perfect one by its far atoms' core levels, and takes out the potential of a charged defect's images, as Kumagai and Oba's point charges (Phys. Rev. B 89, 195205) in the crystal's calculated static permittivity. Bader charges are from critic2, with the smooth valence density summed in the whole density's basins, so they can differ from all-electron ones. The warm-ups start from neutral atoms' density, which in a charged cell draws a harmless warning from VASP's mixer (BRMIX).", "definitions": "A positive shift is to a higher binding energy. It's that between two peaks of one sample, with one Fermi level, in the limit of few defects. A defect that moves the Fermi level also moves all the peaks together, which isn't counted. A charged defect's own potential is counted, with no screening by free carriers or by a nearby defect of the other sign. The initial-state part is from the Kohn–Sham core level in the ground state, and the screening part is the rest, which is negative where the electrons screen the hole better than at the reference. The final state is the one that an SCF with a closed shell reached, and there are no satellites, widths or intensities. Few atoms lie beside a dilute defect, so a shift doesn't show that its peak could be seen. A small v is a vacancy.", "lab_check": "This method missed its lab check, whose mark was a mean miss of 25%. On 36 shifts of a host's atom with one or two known bonds changed, r²SCAN's mean miss was 0.63 eV, or 56% of the measured shifts' mean size (59% in HSE06 and 52% in PBEsol). Of the 34 that were measured at 0.3 eV or more, it gave 33 the right sign and 1 almost no shift, but it gave the smaller shift of Si–H in silicon the wrong sign. All are lines of O, C, Si, Ge or As, so no metal's line was checked, and none was measured at a lone defect in a bulk crystal. They are of the same bond at a surface, at an interface or in a film, where its strain, screening and charge differ. Our shift was too large in 13 of the 14 where our defect was charged (mostly O–H), and too small in 15 of the 22 where it was neutral. On 6 shifts between two forms of a guest, mostly in heavily doped or implanted samples, r²SCAN's mean miss was 2.55 eV (89%), with every sign right. Most of that miss is from two shifts in SiO₂ between forms of opposite charge, which it made about 2.5 times too large.", "known_error": "In our tests in r²SCAN, a cell about twice as large moved 35 shifts at 16 charged defects by a mean 0.02 eV (1.5% of their mean size) and at most 0.08, and 12 shifts at 6 neutral ones by a mean 0.04 eV (6%) and at most 0.15, at a deep defect in silicon. A cutoff of 600 eV with harder PAW files for the light elements moved 20 shifts by a mean 0.01 eV (0.7%). Like atoms' core levels in the perfect cells differ by up to 0.04 eV, and mostly by under 0.01, so a shift of under 0.1 eV means little. Searching 61 defects again, with three times the random moves, found a lower state at 7 of their 183 stable charges (4%).", "lines": [{"line": "Ti 2p", "atom": "Ti2", "which": "the defect's own Ti", "neighbours_in_r²SCAN": "8 O at 1.92 to 2.24 Å", "Bader_charge_in_r²SCAN_e": 2.3, "against": "the line of Ti_Zr(0) in the same crystal", "shift_eV": {"r²SCAN": 0.56, "HSE06": 0.65, "PBEsol": 0.51}, "agreement_between_methods": "The three methods agree on the sign. They span 0.14 eV, or 24% of their mean size.", "parts_in_r²SCAN_eV": {"initial_state": 0.65, "screening": -0.09}, "alignment_and_images_included_in_r²SCAN_eV": 0.37, "reference_sites_in_r²SCAN": [{"neighbours": "7 O at 1.88 to 2.33 Å", "Bader_charge_e": 2.31}]}, {"line": "O 1s", "atom": "O1", "which": "part of the defect itself, on no site of O's own or sharing one", "neighbours_in_r²SCAN": "2 O at 1.46 to 1.48 Å, 1 Ti at 2.22 Å and 1 Zr at 2.69 Å", "Bader_charge_in_r²SCAN_e": -0.14, "against": "the mean line of O's sites in the perfect crystal", "note": "With the hole the lowest empty level lies only 0.10 eV in r²SCAN and 0.05 eV in PBEsol above the highest filled one, at this k-point. So some charge may have fallen towards that hole, or another final state may lie close by, and this shift is less sure.", "shift_eV": {"r²SCAN": 5.53, "HSE06": 5.9, "PBEsol": 5.28}, "agreement_between_methods": "The three methods agree on the sign. They span 0.62 eV, or 11% of their mean size.", "parts_in_r²SCAN_eV": {"initial_state": 5.81, "screening": -0.28}, "alignment_and_images_included_in_r²SCAN_eV": 0.32, "reference_sites_in_r²SCAN": [{"share": 0.5, "neighbours": "4 Zr at 2.15 to 2.27 Å", "Bader_charge_e": -1.36, "shift_from_the_mean_eV": 0.22}, {"share": 0.5, "neighbours": "3 Zr at 2.05 to 2.16 Å", "Bader_charge_e": -1.3, "shift_from_the_mean_eV": -0.22}]}, {"line": "Zr 3d", "atom": "Zr12", "which": "the Zr whose bonds the defect changes most, or one of several such, which is on or near a site of its own, 2.7 Å from the nearest part of the defect", "neighbours_in_r²SCAN": "8 O at 2.08 to 2.69 Å", "Bader_charge_in_r²SCAN_e": 2.68, "against": "the line of Zr in the perfect crystal", "shift_eV": {"r²SCAN": 0.36, "HSE06": 0.36, "PBEsol": 0.36}, "agreement_between_methods": "The three methods agree on the sign. They span 0.00 eV, or 0% of their mean size.", "parts_in_r²SCAN_eV": {"initial_state": 0.38, "screening": -0.02}, "alignment_and_images_included_in_r²SCAN_eV": 0.3, "reference_sites_in_r²SCAN": [{"neighbours": "7 O at 2.05 to 2.27 Å", "Bader_charge_e": 2.66}]}], "structure_in_r²SCAN": {"shape": "One O lies between the sites, with 2 O at 1.46 to 1.48 Å, 1 Ti at 2.22 Å and 1 Zr at 2.69 Å. One Ti lies 0.33 Å from a 7-fold site of Zr, with 8 O at 1.92 to 2.24 Å. Those two atoms are 2.22 Å apart.", "largest_force_eV_per_Å": 0.03, "triplet_above_the_closed_shell_at_this_structure_and_k_point_eV": 3.02, "nearest_and_most_shifted_atoms": {"columns": "atom, x, y and z (Å from the defect's middle), Bader charge (e), and initial-state shift (eV; O 1s, Ti 2p and Zr 3d) from its own site in the perfect crystal, or for one of the defect's own atoms from its reference", "rows": ["O1 -0.954 -0.022 0.570 -0.14 +5.81", "Ti2 0.954 0.022 -0.569 +2.30 +0.65", "O3 -0.643 -1.382 0.130 -0.66 +3.41", "O4 -0.967 0.887 -0.598 -0.68 +3.47", "O5 2.252 -1.107 -1.414 -1.27 +0.75", "O6 1.716 1.451 -1.674 -1.28 +0.74", "O7 1.361 1.404 0.844 -1.29 +0.44", "O8 -0.027 -0.644 -2.288 -1.25 +0.50", "O9 1.694 -1.076 1.096 -1.32 +0.53", "O10 -1.006 -0.778 2.896 -1.27 +0.36", "O11 -1.550 1.969 1.885 -1.28 +0.31", "Zr12 -2.701 0.385 2.580 +2.68 +0.38", "O13 -3.389 -1.125 1.175 -1.35 +0.27", "Zr14 0.235 -2.254 2.205 +2.66 +0.50", "O15 -2.929 -1.171 -1.459 -1.35 +0.43", "Zr16 -2.339 2.679 0.013 +2.66 +0.54", "Zr17 -1.835 0.320 -2.718 +2.66 +0.53"]}, "references": {"Ti_Zr(0)": "One Ti lies on a 7-fold site of Zr, with 7 O at 1.88 to 2.33 Å."}, "primitive_cell_Å": ["5.1534 0.0000 -0.0098", "0.0000 5.2249 0.0000", "-0.8617 0.0000 5.2606"], "supercell_matrix": [[-1, -2, -1], [1, -2, 1], [-2, 1, 1]], "nearest_image_Å": 12.5}, "run_times": ["r²SCAN relaxation in VASP, with core levels and a triplet's single point, 2 runs (144 to 145 atoms): 872 to 1,005 s each on 16 vCPUs (AMD EPYC, Intel Xeon).", "r²SCAN relaxation of the perfect cell in VASP, with core levels and Bader charges (144 atoms): 405 s on 16 vCPUs (AMD EPYC).", "r²SCAN single point in VASP, and its Bader charges in critic2, 3 runs (144 to 145 atoms): 231 to 312 s each on 16 vCPUs (AMD EPYC).", "r²SCAN single points without a core hole and with each, in VASP, from a semilocal warm-up, 4 runs (144 to 145 atoms): 577 to 1,216 s each on 16 vCPUs (AMD EPYC).", "HSE06 single point without a core hole, in VASP, from a semilocal warm-up, 3 runs (144 to 145 atoms): 667 to 1,351 s each on 16 vCPUs (AMD EPYC, Intel Xeon).", "HSE06 single point with a core hole, in VASP, from a semilocal warm-up, 7 runs (144 to 145 atoms): 1,071 to 8,525 s each on 16 vCPUs (AMD EPYC, Intel Xeon).", "PBEsol single points without a core hole and with each, in VASP, from a semilocal warm-up, 4 runs (144 to 145 atoms): 239 to 700 s each on 16 vCPUs (AMD EPYC, Intel Xeon).", "PBEsol single point without a core hole, in VASP, from a semilocal warm-up (144 atoms): 140 s on 16 vCPUs (AMD EPYC)."]}